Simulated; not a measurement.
{"formula": "Pr2Te4O11", "space_group": "C2/c", "property": "an insulator's quasiparticle gap, as photoemission measures it", "method": {"name": "G₀W₀, starting from the crystal as relaxed in r²SCAN", "program": "dft", "settings": {"start": "HSE06"}, "as_run": ["G₀W₀ from HSE06, by the DFT code, on the structure that r²SCAN relaxed in the DFT code, with the screening's full dependence on frequency and without spin–orbit coupling or phonons."], "by_quantity": ["band gap, least direct gap: G₀W₀ from HSE06"], "in_general": "One step of many-body perturbation theory corrects a starting functional's band edges for screened exchange and correlation. Excitons, phonons and spin–orbit coupling, which usually lower absorption edges, are left out. Started from r²SCAN it averaged 0.1 eV above 24 simple solids' measured gaps, and started from HSE06 0.3, scattering by 0.2. From r²SCAN, shallow filled d levels left gaps too narrow, by 1.4 eV in CuCl and 0.5 in ZnO, probably partly because our basis is incomplete. The DFT code calculates the quasiparticle levels. Our own scripts extrapolate them in plane waves and k-points, interpolate the corrections onto the crystal's denser bands, and for heavy atoms may estimate spin–orbit coupling from its effect in r²SCAN.", "caveats": ["Our PAW files hold the 4f electrons of Pr in the core, as those of a trivalent ion, so its 4f moments and levels are left out unless a method treats that shell by name."]}, "notes": ["G₀W₀ from HSE06, by the DFT code, on the structure that r²SCAN relaxed in the DFT code, with the screening's full dependence on frequency and without spin–orbit coupling or phonons.", "The 4f electrons of Pr are held in the core, so this is the gap between the other bands, and any 4f level inside it is missed. There is no harder PAW file with that core, so every run has the usual one for Pr. Spin–orbit coupling on Te can narrow the gap by tenths of an eV or more where its p or d states form a band edge, above all a degenerate one, and any change that the coupling has been found to make in this crystal's gap by another method is a guide to how much."], "caution": "Some of these results are doubtful; see the notes after them.", "structure": {"cell": {"a": 12.756, "b": 5.283, "c": 16.475, "beta": 105.44}, "sites": [["Pr", "8f", 0.1178, 0.2449, 0.0375], ["Te", "8f", 0.1184, 0.2261, 0.7011], ["Te", "8f", 0.1319, 0.2205, 0.3727], ["O", "4e", 0, 0.6522, 0.25], ["O", "8f", 0.0255, 0.0953, 0.6008], ["O", "8f", 0.0734, 0.3765, 0.4531], ["O", "8f", 0.1456, 0.45, 0.1716], ["O", "8f", 0.2073, 0.0389, 0.9421], ["O", "8f", 0.2515, 0.4312, 0.3727]], "relaxed_in": "r²SCAN", "starting_structure": "a measured one from the Crystallography Open Database"}, "values": {"band_gap_by_G₀W₀_from_HSE06_in_eV": 5.74, "least_direct_gap_by_G₀W₀_from_HSE06_in_eV": 5.92, "excess_of_the_least_direct_gap_over_the_band_gap_by_G₀W₀_from_HSE06_in_eV": 0.18}, "notes_on_the_results": {"notes": ["Band gap by G₀W₀: 5.74 eV, indirect, from Γ to a point near k = (0, 0.57, 0). The least direct gap is 5.92 eV, at a point near k = (1, 0.38, 0). Here k is in the reciprocal axes of the conventional cell.", "In HSE06, G₀W₀'s two edge states lie 4.66 eV apart. With bare exact exchange in place of HSE06's exchange and correlation they would lie 11.8 eV apart, so screening takes back 6.0 eV. The quasiparticles' weights Z are 0.80 at the top and 0.84 at the bottom.", "Convergence: 12 k-points, with the screening and the empty bands cut off at 100 eV, give an unconverged 5.40 eV. Extrapolating the mesh, from 5 and 12 points, changes that by 0.00 eV. Extrapolating the basis, by runs with harder PAW files and cutoffs of up to 260 eV on a coarser mesh, from r²SCAN, and by a remainder that is fitted to higher cutoffs in small cells, changes it by +0.35 eV. An edge lies between the mesh's points, where the correction is interpolated. The numerical error is about ±0.08 eV, mostly from the basis."], "on_the_method": {"caveats": ["An edge lies between the mesh's points, where the correction is interpolated. The numerical error is about ±0.08 eV, mostly from the basis."], "uncertainty_of_the_calculation": {"band gap": "0.08 eV"}}}, "run_times": {"this_calculation": ["G₀W₀@HSE06 quasiparticle energies with their ground state (34 atoms, 5 k-points, 1,367 bands, 100 eV screening cutoff): 45 s on 16 vCPUs (AMD EPYC).", "G₀W₀@HSE06 quasiparticle energies with their ground state (34 atoms, 12 k-points, 1,367 bands, 100 eV screening cutoff): 74 s on 60 vCPUs (AMD EPYC).", "G₀W₀@r²SCAN quasiparticle energies with their ground state (34 atoms, 3 k-points, 1,367 bands, 100 eV screening cutoff): 37 s on 4 vCPUs (AMD EPYC).", "G₀W₀@r²SCAN quasiparticle energies with their ground state (34 atoms, 3 k-points, 1,459 bands, 105 eV screening cutoff): 44 s on 16 vCPUs (Intel Xeon).", "G₀W₀@r²SCAN quasiparticle energies with their ground state, 2 runs (34 atoms, 3 k-points): 54 s (2,727 bands, 165 eV screening cutoff) and 2.9 min (5,245 bands, 260 eV screening cutoff) on 60 vCPUs (AMD EPYC).", "r²SCAN single point with band energies (34 atoms, 25 k-points, bands at 3 k-points): 5 s on 16 vCPUs (AMD EPYC).", "Together these used 5.5 vCPU-hours."]}}